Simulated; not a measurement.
{"formula": "EuC2O2N2", "space_group": "R3c", "property": "relaxed structure and formation energy", "method": {"name": "r²SCAN", "program": "dft", "known_error": "On compounds other than oxides and halides in our tests, it missed measured formation enthalpies by 0.06 eV per atom and volumes by 1.6% on average. Its competing phases and elements may have used any of our builds. Put on one zero, their energies agreed within 0.13 meV per atom in nine of ten, but about one magnetic run in fifty ended in another state."}, "notes": ["A learned potential took the relaxation's first steps, and DFT finished it. No distortion of lower symmetry was looked for, except any that an order of spins or orbitals brings, so the crystal may be unstable against one.", "The hull is built from a list of measured and predicted phases of these elements, in the same method. Most of those were relaxed by a learned potential and then loosely by DFT, which in a few left the potential's cell as it was.", "A label such as C1 counts that element's sites, in the structure's order.", "Our list of phases has no other structure of this formula, so none was compared.", "r²SCAN can make the volume of a compound of divalent Eu 5% too small.", "r²SCAN can choose the wrong magnetic order, or give one to a crystal that really has none."], "values": {"formation_energy_eV_per_atom": -1.328, "energy_above_hull_meV_per_atom": 1, "cohesive_energy_eV_per_atom": 6.0, "band_gap_eV": 0.43, "gap_is_direct": true, "least_direct_gap_eV": 0.43, "density_g_per_cm3": 4.69, "volume_Å3_per_atom": 11.93, "magnetic_order": "ferromagnetic", "kind_of_order_is_decided_in_this_method": true, "net_moment_μB_per_formula_unit": 7.0, "dimensions_of_bonding": 3, "is_polar": true, "nearest_neighbours_Å": {"C–O": 1.29, "C–N": 1.34, "Eu–O": 2.49}, "neighbours": {"Eu": "6 O at 2.49 to 2.94 Å and 2 N at 2.55 and 2.57 Å", "C1 and C2": "1 O at 1.29 to 1.30 Å and 2 N at 1.34 to 1.35 Å", "O1 and O2": "1 C at 1.29 to 1.30 Å and 3 Eu at 2.49 to 2.94 Å", "N1 and N2": "2 C at 1.34 to 1.35 Å (116 to 117° apart) and 1 Eu at 2.55 to 2.57 Å"}, "shortest_distances_of_other_pairs_Å": {"Eu–C": 3.05}, "lowest_mixture_of_other_formulas": [{"formula": "EuCO3", "space_group": "Pnma", "share_of_atoms": 0.357, "formation_energy_eV_per_atom": -2.392, "structure_is_from": "the Materials Project"}, {"formula": "Eu2O2(CN2)", "space_group": "P-3m1", "share_of_atoms": 0.25, "formation_energy_eV_per_atom": -1.886, "structure_is_from": "the Materials Project"}, {"formula": "N2", "space_group": "Pa-3", "share_of_atoms": 0.214, "formation_energy_eV_per_atom": -0.016, "structure_is_from": "the Materials Project"}, {"formula": "C", "share_of_atoms": 0.179}], "energy_above_that_mixture_meV_per_atom": 1}, "measured": ["Measured at an unlisted temperature: a = 11.857 Å and c = 12.564 Å (Kalmutzki et al., Inorganic Chemistry, 2014; COD 4341465). The relaxed volume is 1.8% smaller. In the measured cell, the relaxed fractional coordinates put every atom within 0.05 Å of its measured place.", "Measured: volume 12.14 Å³/atom (293 K, diffraction)."], "structure": {"cell": {"a": 11.844, "c": 12.371}, "sites": [["Eu", "18b", 0.0036, 0.3584, 0], ["C", "18b", 0.1208, 0.0216, 0.1383], ["C", "18b", 0.1267, 0.0406, 0.8774], ["O", "18b", 0.1395, 0.4262, 0.8114], ["O", "18b", 0.1664, 0.4161, 0.5379], ["N", "18b", 0.0228, 0.1253, 0.637], ["N", "18b", 0.0424, 0.131, 0.379]], "relaxed_in": "r²SCAN", "before_relaxation": {"source": "a measured one from the Crystallography Open Database", "space_group": "R3c", "cell": {"a": 11.857, "c": 12.564}, "sites": [["Eu", "18b", 0.0041, 0.3563, 0], ["C", "18b", 0.1224, 0.0263, 0.1391], ["C", "18b", 0.126, 0.0417, 0.8788], ["O", "18b", 0.1407, 0.4267, 0.8133], ["O", "18b", 0.1689, 0.4177, 0.54], ["N", "18b", 0.0261, 0.1276, 0.6401], ["N", "18b", 0.0411, 0.1297, 0.3789]]}}, "notes_on_the_results": {"notes": ["Its formula gives only the ratio of its atoms. Judged by their distances, some form C3N3O3 groups.", "Through its 6 O and 2 N, Eu shares edges with 4 Eu and 2 C, and corners with 4 Eu and 6 C. Through its 1 O and 2 N, each C shares an edge with 1 Eu, and corners with 3 Eu and 2 C (C–N–C 116 to 117°).", "The formation energy is relative to distorted bcc Eu (antiferromagnetic in r²SCAN), graphite, O₂ molecules and N₂ molecules.", "The relaxed crystal is itself among the listed phases, and the Materials Project or the COD lists a sample in its space group.", "The band gap is direct, at the zone-boundary point k = (0.5, 0.5, 0). Both edges of the gap belong to the majority spin. The valence bands are as high at a point near k = (0.35, 0.24, 0), to within 0.01 eV. r²SCAN puts europium's filled 4f states too high, so the real gap may be much wider than r²SCAN's. Here k is in the reciprocal axes of the conventional cell."]}, "run_times": {"relaxation_and_ground_state": ["The learned potential PET-OMat, first guess at the structure, which DFT may not use (42 atoms): 15 s on 4 vCPUs (AMD EPYC).", "r²SCAN single point, 15 runs (spin-polarised): from 17 s (42 atoms, 3×3×3 k-mesh) to 2.2 min (42 atoms, 108 k-points) on 16 vCPUs, summing to 11 min.", "r²SCAN relaxation (42 atoms, 54 k-points, spin-polarised, 6 steps): 61 s on 16 vCPUs (AMD EPYC).", "r²SCAN single point with band energies, 3 runs (42 atoms, 108 k-points, spin-polarised): from 69 s (bands at 26 k-points) to 1.8 min (bands at 51 k-points) on 16 vCPUs (AMD EPYC), summing to 4.3 min.", "Together these used 4.3 vCPU-hours."]}}